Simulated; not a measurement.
{"formula": "Ti4Pd5Al", "space_group": "Pmmm", "property": "plasma frequency and Fermi velocity", "method": {"name": "r²SCAN", "program": "The DFT code and BoltzTraP2 26.3.1", "known_error": "In our tests on 28 metals, its plasma frequencies missed the measured ones by 13% in the median and were mostly too high, most of all in the magnets Fe and FeSn, at 1.7 and 2.6 times the measured."}, "notes": ["BoltzTraP2 interpolated the bands from 5784 irreducible k-points. The sums over the Fermi surface are at 300 K, without spin–orbit coupling. The plasma frequency is Drude's, unscreened. All electrons are taken to have one mean free path λ, which isn't calculated. Correlations that make electrons heavier are left out.", "These are the figures of the magnetic order that is given, and can change much with that order.", "The remaining notes are on the crystal's structure and ground state.", "r²SCAN can give a metal moments that are too large, or that the real one lacks, and can choose the wrong order."], "structure": {"cell": {"a": 2.848, "b": 3.793, "c": 14.119}, "sites": [["Ti", "2q", 0, 0, 0.101], ["Ti", "2q", 0, 0, 0.2976], ["Pd", "1f", 0.5, 0.5, 0], ["Pd", "2t", 0.5, 0.5, 0.2011], ["Pd", "2t", 0.5, 0.5, 0.4025], ["Al", "1c", 0, 0, 0.5]], "relaxed_in": "r²SCAN", "starting_structure": "a calculated one from the Alexandria database"}, "values": {"plasma_frequency_eV": 3.62, "rms_fermi_velocity_1e5_m_per_s": 3.4, "resistivity_times_mean_free_path_1e-16_ohm_m2": 14.0, "lowest_plasma_frequency_eV": 2.03, "highest_plasma_frequency_eV": 4.42, "resistivity_times_mean_free_path_along_best_axis_1e-16_ohm_m2": 9.95, "resistivity_times_mean_free_path_along_worst_axis_1e-16_ohm_m2": 36.4}, "ground_state": {"method": "r²SCAN", "program": "dft", "energy_above_hull_meV_per_atom": 43, "magnetic_order": "antiferromagnetic"}, "notes_on_the_results": {"notes": ["The plasma frequency is 4.42 eV along b, 3.97 along a and 2.03 along c, with a root mean square of 3.62. On their own k-mesh, these sums have 0.66 states per eV and atom at the Fermi level.", "The resistivity times λ is 9.95 × 10⁻¹⁶ Ω m² along b, 11.5 along a and 36.4 along c, with a harmonic mean of 14.0.", "The remaining notes are on the crystal's structure and ground state.", "The crystal's relaxation began in space group P4/mmm with 10 atoms in the primitive cell, and didn't keep that symmetry."]}, "run_times": {"this_property": ["r²SCAN single point with band energies, 46 runs (20 atoms, 288 k-points, spin-polarised): from 45 s (bands at 61 k-points) to 3.9 min (bands at 275 k-points) on 16 vCPUs, summing to 74 min.", "BoltzTraP2, band interpolation and Boltzmann transport, 5 runs (20 atoms): from 5 s (40 bands, 61 irreducible k-points) to 36 s (40 bands, 2,150 irreducible k-points) on 4 vCPUs (Intel Xeon), summing to 64 s.", "BoltzTraP2, band interpolation and Boltzmann transport (20 atoms, 40 bands, 5,784 irreducible k-points): 2.4 min on 32 vCPUs (AMD EPYC).", "Together these used 21 vCPU-hours."]}}